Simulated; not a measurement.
{"step": "Al(C2H5)2(Cp)* → Al(C2H5)2* + (Cp)*", "abbreviations": {"Cp": "cyclopentadienyl, C5H5"}, "face": "IrAl(110)", "about": "Part of a network of reactions for the thermal atomic layer deposition of IrAl on itself. The slab was cut from the crystal at rev-vdW-DF2's lattice (a = 3.006 Å), and is 6.5 Å thick, with its lowest 50% of atoms held and Al and Ir outermost. In rev-vdW-DF2 it had the lowest surface energy, by only 1 to 3%, of 8 endings of 5 low-index faces that aren't polar, each in its smallest cell, at chemical potentials midway between those of the film's equilibria with its two neighbouring solids. In rev-vdW-DF2's tests of this slab with Cl, CO and an adatom, a finer k-mesh than the energies' moved an energy of adsorption by up to 0.04 eV (2.2%), a wider cell (where the site was the same) by 0.02 eV (1.0%), and more held layers by 0.08 eV (4.1%), where the percentages are of those energies' mean size.", "method": "Plane-wave PAW DFT in our DFT code. rev-vdW-DF2 made the structures and vibrations, from starts that learned potentials proposed, and r²SCAN+rVV10, optB88-vdW and RPBE are single points on those structures. optB88-vdW is close kin to rev-vdW-DF2, so their agreement shows little, and RPBE has no dispersion, so it binds large fragments too weakly. A star marks what is adsorbed. Each fragment is alone in its cell on a clean face, where a film that grows is crowded and rough. Energies are electronic, with no zero-point energy unless they say so. The slab is Al56Ir56, with its lowest 56 atoms held, in a cell of 1.79 nm² by 25 Å, with a dipole correction. Its k-mesh is 2×2 shifted for structures and 2×2 shifted for energies, which are extrapolated from a Gaussian smearing of 0.2 eV. Each energy had a search for lower electronic states. rev-vdW-DF2's also tested for a magnet, and the other methods have spin only where it found one. Wavenumbers are with the slab held still, so by the reduced mass the stretch of a bond to one of its atoms is too low, by up to about half where that atom is much the lighter. Reactants and products are each at their lowest found, and apart, from runs that aren't among those timed here. Free molecules and solids were relaxed in rev-vdW-DF2 too, in cells and meshes of their own, and each method has one cutoff for them and the slab. Atoms count as bonded within 1.22 times the sum of their covalent radii plus 0.1 Å, and hollows of different stacking aren't told apart.", "search": "The learned potential PET-MAD began 32 scans, and refined the lowest, which it also tried at 24 other places. Another learned potential climbed from 32 copies of the lowest tops. DFT tried 2 of the lowest paths, and a lower one may exist. Moves between sites and conformers are taken to be faster than the step. One calculator jumped between all these structures, which is the likely cause of any warning on its trajectory's energy.", "known_errors": ["Against 15 barriers of small molecules on Ru, Rh, Ir and NiAl, derived from measurements (three are those of functionals that match molecular beams, one of them RPBE), the mean absolute error was 0.41 eV (46% of the mean size) in rev-vdW-DF2, 0.50 (55%) in r²SCAN+rVV10, 0.35 (39%) in optB88-vdW and 0.16 (18%) in RPBE. On average rev-vdW-DF2 put the 7 from the gas 0.56 eV (77%) too low, the 5 splittings on the surface 0.29 eV (31%) too low and the 3 recombinations 0.28 eV (22%) too high. In rev-vdW-DF2, 29 differences between them of over 0.2 eV (0.87 on average) were 58% off, and 86% had the right sign. So rev-vdW-DF2 missed our pass mark (0.2 eV and 25%, with differences under 50% off and 85% right in sign). RPBE met it. Trends between faces are barely tested. No measured case had a halogen, a precursor or a large ligand, or was on Mo or a silicide.", "In all 26 whole reactions that were checked against tabulated enthalpies (of metal halides, carbonyls and RuO₄), all four methods put the way from the gaseous precursor to the film too far uphill, by a mean 1.6 to 1.9 eV a molecule (47% to 57% of the mean size). Their spread doesn't show this error, and how it's shared among the steps is unknown.", "A random 162 steps were searched again on PET-MAD alone, about three times as hard and from another seed. In rev-vdW-DF2 its top was over 0.1 eV lower (about 14% of a typical barrier) in 24, and that much higher in 11. Only 10 of the lower ones were converged saddles that lead to the products, and those were at most 0.5 eV lower.", "As a test of the program alone, VASP made r²SCAN+rVV10 single points on the same structures for 1099 steps of smaller fragments without spin. Its barriers differed from our DFT code's by a mean 0.004 eV (0.6% of their mean size), and by at most 0.03."], "outcome": "The top is a saddle that was converged on DFT's forces, with a negative curvature along its mode. DFT relaxations from its two sides gave the structures before and after it. Those could stop at 0.05 eV/Å, so either may be a shelf and no true minimum.", "top_above_the_reactants_eV": {"r²SCAN+rVV10": 1.04, "optB88-vdW": 0.61, "RPBE": 0.43}, "top_above_the_free_molecule_eV": {"rev-vdW-DF2": -2.5, "r²SCAN+rVV10": -2.85, "optB88-vdW": -2.39, "RPBE": -0.73, "range": "2.12 eV, 100% of their mean size (0.46 eV without RPBE)", "signs": "agree"}, "reaction_energy_eV": {"rev-vdW-DF2": 0.23, "r²SCAN+rVV10": 0.35, "optB88-vdW": 0.16, "RPBE": -0.04, "range": "0.39 eV, 200% of their mean size (0.19 eV without RPBE)", "signs": "differ, but only by RPBE's"}, "rates": {"about": "By transition-state theory, at kT/h over the highest in free energy of the top and the two sides, with no tunnelling, diffusion or count of equivalent paths. Where two fragments meet, a constant is per site, and is to be multiplied by both coverages. The adsorbate's atoms vibrate harmonically on a rigid slab, with imaginary modes and those under 50 cm⁻¹ raised to that, which understates the entropy of what is loosely bound.", "°C": [200, 300, 400], "forward": {"rev-vdW-DF2_zero_point_change_to_the_top_eV": -0.06, "rev-vdW-DF2_prefactor_over_the_top_at_300_°C_per_s": "4.7e+14", "log10_rate_constant_per_s": {"rev-vdW-DF2": [6.7, 8.2, 9.2], "r²SCAN+rVV10": [4.1, 6.0, 7.4], "optB88-vdW": [8.7, 9.9, 10.7], "RPBE": [10.6, 11.4, 12.0], "range": [6.5, 5.4, 4.6], "range_without_RPBE": [4.6, 3.9, 3.3]}}, "backward": {"rev-vdW-DF2_zero_point_change_to_the_top_eV": -0.05, "rev-vdW-DF2_prefactor_over_the_top_at_300_°C_per_s": "2.4e+13", "log10_rate_constant_per_s": {"rev-vdW-DF2": [7.8, 8.8, 9.5], "r²SCAN+rVV10": [6.5, 7.7, 8.6], "optB88-vdW": [9.1, 9.9, 10.5], "RPBE": [8.8, 9.7, 10.3], "range": [2.6, 2.2, 1.9], "range_without_RPBE": [2.6, 2.2, 1.9]}}, "from_the_gas": {"about": "Of an ideal gas that is trapped at every collision, and then either leaves or takes this step, on 15 sites a nm².", "collisions_per_site_and_s_at_10_Pa": [6600.0, 6000.0, 5500.0], "log10_chance_per_collision": {"rev-vdW-DF2": [0.0, 0.0, 0.0], "r²SCAN+rVV10": [0.0, 0.0, 0.0], "optB88-vdW": [0.0, 0.0, 0.0], "RPBE": [0.0, -0.4, -1.1], "range": [0.0, 0.4, 1.1], "range_without_RPBE": [0.0, 0.0, 0.0]}}}, "in_rev-vdW-DF2": {"apart": {"Al(C2H5)2(Cp)*": "Al to 1 Al and 2 Ir; C to 1 Ir (×5); C to 1 Al", "Al(C2H5)2*": "Al to 2 Al and 2 Ir; C to 1 Ir", "(Cp)*": "C to 1 Ir (×3); C to 1 Al"}, "along_the_path": {"before": {"eV_against_the_top_on_the_structures_mesh": -0.73, "parting_Al1–C18_Å": 2.18, "bonded": "Al to 1 Al and 2 Ir; C to 1 Ir (×5); C to 1 Al"}, "top": {"eV_against_the_top_on_the_structures_mesh": 0.0, "parting_Al1–C18_Å": 3.39, "bonded": "Al to 1 Ir; C to 1 Ir (×3); C to 1 Al"}, "after": {"eV_against_the_top_on_the_structures_mesh": -0.06, "parting_Al1–C18_Å": 3.66, "bonded": "Al to 1 Ir; C to 1 Ir (×3)"}}, "at_the_top": {"bonds_to_the_slab_Å": {"Al1–Ir(s)": [2.45], "C16–Ir(s)": [2.3], "C18–Al(s)": [2.25], "C22–Ir(s)": [2.25], "C24–Ir(s)": [2.24]}, "own_bonds_Å": {"Al1–C2": 2.0, "C2–C5": 1.54, "Al1–C9": 2.0, "C9–C12": 1.54, "C16–C18": 1.47, "C18–C20": 1.42, "C20–C22": 1.45, "C16–C24": 1.45, "C22–C24": 1.5}, "bader_charge_e": 0.08, "bader_charges_e": {"Al1": 2.1, "C2": -0.65, "C5": 0.02, "C9": -0.66, "C12": 0.03, "C16": -0.11, "C18": -0.36, "C20": -0.09, "C22": -0.12, "C24": -0.15}, "work_function_eV": {"clean": 5.18, "with_it": 4.73}, "d_band_centre_of_the_bonded_atoms_when_clean_eV": -1.7, "largest_move_of_a_slab_atom_Å": 0.17, "wavenumbers_cm-1": "119i 23 39 52 66 94 95 118 126 144 160 163 172 201 215 270 299 328 336 520 556 558 588 599 619 623 751 786 817 832 873 884 886 898 919 928 936 953 956 981 993 1033 1044 1146 1161 1202 1203 1227 1256 1287 1348 1359 1361 1364 1384 1396 1438 1445 1451 1456 2881 2897 2902 2911 2923 2935 2953 2967 2969 2988 3057 3070 3089 3101 3126", "structure_Å": "Al1 0.00 0.00 2.25; C2 -1.66 0.12 3.36; H3 -2.54 -0.27 2.82; H4 -1.54 -0.52 4.25; C5 -1.89 1.58 3.79; H6 -1.04 1.98 4.35; H7 -2.78 1.68 4.44; H8 -2.06 2.24 2.92; C9 1.67 0.18 3.32; H10 1.91 1.26 3.29; H11 2.54 -0.29 2.82; C12 1.57 -0.29 4.78; H13 0.75 0.22 5.31; H14 2.49 -0.09 5.35; H15 1.37 -1.37 4.86; C16 -0.45 -4.80 2.08; H17 -1.35 -5.27 2.48; C18 -0.14 -3.38 2.31; H19 -0.82 -2.70 2.82; C20 1.28 -3.25 2.27; H21 1.84 -2.37 2.58; C22 1.90 -4.52 1.98; H23 2.85 -4.78 2.45; C24 0.79 -5.53 1.93; H25 0.93 -6.53 2.35; Ir(s) -0.16 -0.24 -0.19; Ir(s) -0.16 -5.49 -0.09; Al(s) -0.23 -2.79 0.14; Ir(s) 2.24 -3.78 -0.12"}}, "notes": ["Whatever has over nine atoms other than H is in a wider cell than the rest. Each energy is taken against its own cell's clean slab.", "No barrier was sought between the gas and its adsorbed state."], "doubts": ["Some of these results are doubtful; see the notes after them."], "notes_on_the_results": {"doubts": ["Al(C2H5)2(Cp)* has a ring that lies on the slab, and holds its Al by only one carbon, so it's well on the way to splitting."]}, "run_times": ["a search for a fragment's poses with the learned potential PET-MAD (137 atoms): 1,346 s on 16 vCPUs (AMD EPYC).", "a search for a step's saddles with the learned potential PET-MAD (137 atoms): 2,531 s on 16 vCPUs (Intel Xeon).", "rev-vdW-DF2 search for a saddle and its ends in our DFT code, with the learned potential PET-MAD choosing the steps, 2 runs (137 atoms): 1,443 to 4,624 s each on 16 vCPUs (Intel Xeon).", "rev-vdW-DF2 relaxation of a slab in our DFT code (112 atoms): 81 s on 16 vCPUs (AMD EPYC).", "rev-vdW-DF2 single point on a slab in our DFT code, with a search for lower electronic states, 3 runs (112 to 137 atoms): 57 to 543 s each on 16 vCPUs (AMD EPYC).", "r²SCAN+rVV10 single point on a slab in our DFT code, with a search for lower electronic states, 2 runs (112 to 137 atoms): 245 to 778 s each on 16 vCPUs (AMD EPYC, Intel Xeon).", "optB88-vdW single point on a slab in our DFT code, with a search for lower electronic states, 2 runs (112 to 137 atoms): 51 to 75 s each on 16 vCPUs (AMD EPYC).", "RPBE single point on a slab in our DFT code, with a search for lower electronic states, 2 runs (112 to 137 atoms): 50 to 86 s each on 16 vCPUs (AMD EPYC).", "searches for saddles and their ends with a learned potential, and not DFT (137 atoms): 12 s on one shared H100.", "rev-vdW-DF2 force constants of an adsorbate by finite differences in our DFT code, 5 runs (137 atoms): 770 to 2,563 s each on 16 vCPUs (AMD EPYC, Intel Xeon)."]}